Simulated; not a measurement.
{"material": "amorphous La₀.₇Zr₀.₃O₁.₆₅ on monolayer WS₂", "family": "amorphous insulators on monolayer channels", "design": {"channel": "WS2", "host": "La", "guest": "Zr", "share": 0.3, "nitrogen": 0}, "what": "one cell of amorphous La₀.₇Zr₀.₃O₁.₆₅", "formula": "La26Zr11O61", "method": "Quenched from the melt with the learned potential PET-MAD, which also gave the vibrations, and relaxed with its cell in r²SCAN (our DFT code). The gap with vibrations is from one snapshot, so its difference from the gap at rest is noisy. A gap is at Γ. It passes over one filled level for every 20 anions, and up to as many empty ones that are spread over fewer than ten atoms. The optical permittivity is from r²SCAN in VASP.", "check_against_measurements": {"summary": "This method failed its check, against 20 barriers for holes by photoemission on MoS₂ and WS₂ of one or more layers. A change of insulator was 1.31 eV off (root mean square), where 0.5 was allowed and predicting no change gives 1.28. The values were 1.0 eV off, and the worst, one each of TiO₂ and ZnO, 2.5 eV. Three changes of channel on silica were 0.95 eV off, against 0.57. Six conduction edges by internal photoemission were from 0.4 eV too low to 1.4 eV too high. These figures are from before hydrogen was tethered to the anions in the melt. The channel's gap, which the barrier for electrons subtracts, is unchecked, as are the density, the permittivity and the bonds.", "properties": {}}, "caveats": ["By our own rule, a cell is partly crystallised if its cations' strongest Bragg peak is over half a perfect crystal's. Glassy ones have 0.15 to 0.4 of it, and some lie between.", "The hybrid's gaps of these glasses can miss those of real films by about 2 eV either way. Silica's is 9.9 eV against a measured 8.9 (Afanas'ev and Stesmans, 2000)."], "quench_ps": 13.8, "partly_crystallised": true, "density_g_cm3": 6.077, "optical_permittivity_zz": 4.352, "gap_ev": {"r2scan": 4.296, "hse06": 5.371, "dielectric_dependent_pbe0": 5.941, "dielectric_dependent_pbe0_with_vibrations": 5.683}, "cations": {"La": {"anions_around": 7.0, "median_bond_angstrom": 2.491}, "Zr": {"anions_around": 6.0, "median_bond_angstrom": 2.104}}, "largest_force_left_ev_angstrom": 0.043, "structure_from_learned_potential": {"lattice_angstrom": [[11.52, 0.0, 0.0], [0.0, 11.52, 0.0], [0.0, 0.0, 11.52]], "sites_fractional": [["O", 0.8072, 0.4401, 0.623], ["O", 0.5005, 0.8522, 0.7884], ["O", 0.1047, 0.1902, 0.0285], ["O", 0.6187, 0.2058, 0.088], ["La", 0.2856, 0.5015, 0.4871], ["Zr", 0.6699, 0.5846, 0.3306], ["O", 0.1495, 0.8438, 0.8715], ["La", 0.1218, 0.694, 0.7207], ["La", 0.7845, 0.8755, 0.1798], ["O", 0.7451, 0.1951, 0.8258], ["O", 0.5431, 0.5872, 0.4531], ["La", 0.4029, 0.4815, 0.7843], ["O", 0.9594, 0.8137, 0.6838], ["O", 0.9932, 0.2906, 0.785], ["O", 0.2342, 0.3625, 0.8093], ["La", 0.9111, 0.1935, 0.9592], ["Zr", 0.6385, 0.4438, 0.551], ["O", 0.5661, 0.9824, 0.2282], ["La", 0.0904, 0.4658, 0.9233], ["Zr", 0.5998, 0.7798, 0.9224], ["O", 0.7201, 0.7516, 0.7833], ["O", 0.3199, 0.3943, 0.3189], ["La", 0.2678, 0.0779, 0.4466], ["O", 0.4635, 0.1694, 0.4272], ["Zr", 0.264, 0.79, 0.5009], ["La", 0.4489, 0.7994, 0.2449], ["Zr", 0.4785, 0.2288, 0.6089], ["O", 0.5991, 0.5385, 0.7008], ["La", 0.9599, 0.0932, 0.3585], ["O", 0.1392, 0.9045, 0.4124], ["O", 0.8915, 0.7308, 0.0855], ["O", 0.1874, 0.1199, 0.7995], ["O", 0.0778, 0.4967, 0.2896], ["La", 0.8546, 0.2418, 0.6297], ["La", 0.3073, 0.7487, 0.9691], ["La", 0.7728, 0.5386, 0.8093], ["Zr", 0.6023, 0.2585, 0.9168], ["O", 0.2394, 0.8416, 0.1486], ["La", 0.5499, 0.7226, 0.6258], ["O", 0.9125, 0.2993, 0.3904], ["O", 0.8312, 0.5233, 0.2727], ["Zr", 0.4965, 0.0436, 0.0706], ["La", 0.7814, 0.3351, 0.2151], ["La", 0.0446, 0.9962, 0.7107], ["La", 0.8972, 0.7997, 0.8972], ["O", 0.2754, 0.6998, 0.3417], ["O", 0.6501, 0.7436, 0.2638], ["O", 0.4745, 0.2696, 0.7846], ["O", 0.6633, 0.3928, 0.384], ["O", 0.5235, 0.0574, 0.6394], ["O", 0.1264, 0.6661, 0.523], ["O", 0.4874, 0.8565, 0.0449], ["O", 0.4073, 0.8912, 0.4377], ["O", 0.956, 0.0056, 0.9045], ["O", 0.2165, 0.3926, 0.07], ["La", 0.5971, 0.007, 0.4338], ["La", 0.1329, 0.9892, 0.0285], ["O", 0.8414, 0.0382, 0.6343], ["O", 0.3311, 0.018, 0.975], ["Zr", 0.1086, 0.8143, 0.2692], ["O", 0.4492, 0.4036, 0.5771], ["O", 0.2313, 0.9101, 0.6305], ["O", 0.4784, 0.6364, 0.8985], ["O", 0.8011, 0.9595, 0.3686], ["Zr", 0.9615, 0.5914, 0.1674], ["O", 0.6873, 0.6413, 0.9908], ["O", 0.7721, 0.6237, 0.4781], ["O", 0.4308, 0.6309, 0.1233], ["O", 0.6017, 0.4743, 0.1925], ["O", 0.9672, 0.6054, 0.8334], ["O", 0.0593, 0.1512, 0.5725], ["O", 0.462, 0.3905, 0.9756], ["O", 0.2389, 0.595, 0.8548], ["O", 0.1306, 0.4092, 0.5752], ["O", 0.5439, 0.0817, 0.9044], ["O", 0.391, 0.1648, 0.1433], ["La", 0.0929, 0.3015, 0.2071], ["La", 0.2644, 0.5447, 0.1919], ["O", 0.302, 0.1935, 0.6094], ["O", 0.65, 0.2682, 0.5875], ["O", 0.9037, 0.1807, 0.1747], ["O", 0.7252, 0.8982, 0.975], ["La", 0.3622, 0.0058, 0.7694], ["O", 0.691, 0.4105, 0.9476], ["La", 0.6842, 0.9979, 0.7546], ["La", 0.4814, 0.2958, 0.2648], ["Zr", 0.1498, 0.2653, 0.6846], ["La", 0.9558, 0.4998, 0.4532], ["O", 0.9715, 0.7142, 0.3112], ["O", 0.3451, 0.6714, 0.6108], ["O", 0.1483, 0.1428, 0.3123], ["O", 0.6668, 0.8681, 0.5601], ["La", 0.2969, 0.2373, 0.9618], ["O", 0.1151, 0.6296, 0.0838], ["O", 0.9469, 0.4251, 0.0825], ["Zr", 0.559, 0.5285, 0.0337], ["La", 0.851, 0.8112, 0.511], ["O", 0.0092, 0.9371, 0.1986]]}, "structure_after_r2scan": {"lattice_angstrom": [[11.363, 0.151, -0.189], [0.151, 11.914, -0.573], [-0.189, -0.573, 11.317]], "sites_fractional": [["O", 0.8067, 0.4383, 0.6281], ["O", 0.4816, 0.8291, 0.81], ["O", 0.1236, 0.1923, 0.0159], ["O", 0.6337, 0.2587, 0.1261], ["La", 0.2922, 0.5057, 0.492], ["Zr", 0.6586, 0.5949, 0.3493], ["O", 0.1195, 0.8456, 0.8952], ["La", 0.1318, 0.7035, 0.7066], ["La", 0.7897, 0.8317, 0.1895], ["O", 0.7413, 0.1995, 0.8461], ["O", 0.5412, 0.5761, 0.4765], ["La", 0.4271, 0.4823, 0.8092], ["O", 0.959, 0.8225, 0.6827], ["O", 0.011, 0.2942, 0.7735], ["O", 0.2512, 0.3578, 0.7895], ["La", 0.9246, 0.224, 0.953], ["Zr", 0.6337, 0.4369, 0.5569], ["O", 0.5015, 0.9884, 0.2537], ["La", 0.1007, 0.4701, 0.8894], ["Zr", 0.6084, 0.7782, 0.9434], ["O", 0.7239, 0.7419, 0.8021], ["O", 0.3005, 0.403, 0.3075], ["La", 0.3272, 0.0764, 0.3637], ["O", 0.4922, 0.1829, 0.4208], ["Zr", 0.2604, 0.8036, 0.4832], ["La", 0.458, 0.7898, 0.2322], ["Zr", 0.4824, 0.227, 0.6108], ["O", 0.6016, 0.5441, 0.7003], ["La", 0.9751, 0.0835, 0.3587], ["O", 0.1099, 0.8753, 0.4028], ["O", 0.8578, 0.6608, 0.0255], ["O", 0.2114, 0.1232, 0.7739], ["O", 0.9805, 0.4488, 0.2824], ["La", 0.8544, 0.2379, 0.6246], ["La", 0.308, 0.7843, 0.9521], ["La", 0.779, 0.5448, 0.8213], ["Zr", 0.6067, 0.2747, 0.9444], ["O", 0.2379, 0.8593, 0.1537], ["La", 0.5597, 0.7244, 0.6325], ["O", 0.8873, 0.2587, 0.4189], ["O", 0.7534, 0.5297, 0.1962], ["Zr", 0.4651, 0.0398, 0.076], ["La", 0.8073, 0.3255, 0.2423], ["La", 0.0416, 0.003, 0.7123], ["La", 0.9155, 0.8037, 0.9005], ["O", 0.2672, 0.6993, 0.325], ["O", 0.6414, 0.7677, 0.3519], ["O", 0.4878, 0.28, 0.7962], ["O", 0.6654, 0.4082, 0.377], ["O", 0.5372, 0.0637, 0.6495], ["O", 0.1017, 0.6251, 0.5149], ["O", 0.4817, 0.8704, 0.0467], ["O", 0.3948, 0.8979, 0.4518], ["O", 0.9386, 0.0232, 0.8926], ["O", 0.2191, 0.3955, 0.0481], ["La", 0.6183, 0.9899, 0.4503], ["La", 0.1169, 0.0068, 0.056], ["O", 0.8371, 0.0466, 0.6415], ["O", 0.319, 0.0134, 0.9672], ["Zr", 0.1037, 0.7831, 0.2369], ["O", 0.4468, 0.3974, 0.5881], ["O", 0.2173, 0.8875, 0.6492], ["O", 0.5792, 0.6066, 0.9128], ["O", 0.808, 0.9584, 0.3698], ["Zr", 0.9337, 0.566, 0.1488], ["O", 0.6312, 0.7159, 0.1131], ["O", 0.7936, 0.6163, 0.475], ["O", 0.4019, 0.6569, 0.0644], ["O", 0.5165, 0.5416, 0.2315], ["O", 0.9817, 0.6061, 0.7979], ["O", 0.0511, 0.1398, 0.5644], ["O", 0.4769, 0.41, 0.0076], ["O", 0.2563, 0.6018, 0.8373], ["O", 0.1416, 0.3855, 0.5534], ["O", 0.5367, 0.1068, 0.9401], ["O", 0.3752, 0.1744, 0.1616], ["La", 0.1246, 0.3028, 0.2005], ["La", 0.2997, 0.5417, 0.1631], ["O", 0.3124, 0.1713, 0.5712], ["O", 0.6506, 0.2705, 0.5855], ["O", 0.9361, 0.1873, 0.167], ["O", 0.7343, 0.8919, 0.9954], ["La", 0.3694, 0.997, 0.7425], ["O", 0.7057, 0.4195, 0.9622], ["La", 0.7117, 0.006, 0.7783], ["La", 0.4915, 0.3165, 0.2707], ["Zr", 0.1663, 0.252, 0.6551], ["La", 0.9629, 0.4841, 0.4914], ["O", 0.9346, 0.713, 0.2785], ["O", 0.3372, 0.688, 0.5864], ["O", 0.1524, 0.1188, 0.2722], ["O", 0.6819, 0.8676, 0.5888], ["La", 0.303, 0.2367, 0.9424], ["O", 0.103, 0.6294, 0.1253], ["O", 0.9617, 0.4219, 0.0353], ["Zr", 0.6002, 0.5399, 0.0699], ["La", 0.8628, 0.8003, 0.4992], ["O", 0.9904, 0.8922, 0.1553]]}, "run_times": ["r²SCAN and HSE06 on the channel in our DFT code, 2 runs (3 to 12 atoms): 22 to 28 s each on 16 vCPUs (AMD EPYC, Intel Xeon).", "melt, quench and vibrations of the glass with PET-MAD, 6 runs (98 atoms): 1,840 to 1,894 s each on 4 vCPUs (AMD EPYC).", "r²SCAN relaxation of the glass in our DFT code, 6 runs (98 atoms): 285 to 915 s each on 16 vCPUs (AMD EPYC, Intel Xeon).", "levels of the glass in our DFT code, once with HSE06 and twice with dielectric-dependent PBE0, 6 runs (98 atoms): 290 to 583 s each on 16 vCPUs (AMD EPYC).", "melt and quench of the film with PET-MAD, 16 runs (118 atoms): 759 to 1,712 s each on 4 vCPUs (AMD EPYC, Intel Xeon).", "relaxation of the sheet on the film with PET-MAD and D3, 16 runs (154 atoms): 319 to 630 s each on 4 vCPUs (AMD EPYC, Intel Xeon).", "r²SCAN+rVV10 relaxation of the stack in our DFT code, 16 runs (154 atoms): 95 to 404 s each on 16 vCPUs (AMD EPYC, Intel Xeon)."]}